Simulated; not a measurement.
{"material": "amorphous Mg₀.₇Be₀.₃O₁ on 4H-SiC", "family": "amorphous insulators on GaN and silicon carbide", "design": {"channel": "4H-SiC", "host": "Mg", "guest": "Be", "share": 0.3, "nitrogen": 0}, "what": "one cell of amorphous Mg₀.₇Be₀.₃O₁", "formula": "Be21Mg49O70", "method": "Quenched from the melt with the learned potential PET-MAD, which also gave the vibrations, and relaxed with its cell in r²SCAN (our DFT code). The gap with vibrations is from one snapshot, so its difference from the gap at rest is noisy. A gap is at Γ. It passes over one filled level for every 20 anions, and up to as many empty ones that are spread over fewer than ten atoms. The optical permittivity is from r²SCAN in VASP.", "check_against_measurements": {"summary": "Barriers for holes were compared with 18 photoemission values from three groups, mostly of simple oxides on GaN. A change of insulator within one group's values was 0.63 eV off, against 1.03 eV for predicting no change, but among the metal oxides alone it was hardly better than predicting no change. Barriers for electrons failed the same check (1.6 eV off, no better than no change), and oxynitrides, the interface's own dipole and the other properties are unchecked.", "properties": {"barrier for holes": {"bar": "missed, with an error in a change of 0.63 eV, where 0.5 was allowed and predicting no change gives 1.03", "least_change_taken_as_resolved": "0.65 eV"}}, "failed": {"barrier for electrons": "an error in a change of 1.63 eV, against a bar of 0.50 and 1.60 for predicting no change"}}, "known_limit": "Against 12 measured cases on GaN and SiC, ten of this method's conduction edges were within about 0.8 eV, as often high as low. MgO's was about 3 eV too low, and that of an oxide of Al and Ti 1.5 eV too high. So a change in the barrier for electrons between insulators was no better than predicting none.", "caveats": ["By our own rule, a cell is partly crystallised if its cations' strongest Bragg peak is over half a perfect crystal's. Glassy ones have 0.15 to 0.4 of it, and some lie between.", "The hybrid's gaps of these glasses can miss those of real films by about 2 eV either way. Silica's is 9.9 eV against a measured 8.9 (Afanas'ev and Stesmans, 2000), and MgO's barriers on GaN are 2.3 eV for holes and 0.1 for electrons, against a measured 1.2 and 2.8 (Supardan and colleagues, 2019)."], "quench_ps": 14.7, "partly_crystallised": false, "density_g_cm3": 2.847, "optical_permittivity_zz": 2.84, "gap_ev": {"r2scan": 3.93, "hse06": 4.931, "dielectric_dependent_pbe0": 6.646, "dielectric_dependent_pbe0_with_vibrations": 6.448}, "cations": {"Be": {"anions_around": 3.619, "median_bond_angstrom": 1.61}, "Mg": {"anions_around": 4.755, "median_bond_angstrom": 2.048}}, "largest_force_left_ev_angstrom": 0.058, "structure_from_learned_potential": {"lattice_angstrom": [[11.402, 0.0, 0.0], [0.0, 11.402, 0.0], [0.0, 0.0, 11.402]], "sites_fractional": [["O", 0.8654, 0.8795, 0.4905], ["O", 0.0941, 0.9582, 0.8647], ["Mg", 0.0223, 0.9009, 0.4128], ["Mg", 0.2273, 0.0671, 0.82], ["O", 0.2142, 0.4651, 0.3295], ["Mg", 0.6229, 0.3894, 0.6882], ["O", 0.0854, 0.1138, 0.6188], ["O", 0.6172, 0.7137, 0.1863], ["O", 0.0791, 0.037, 0.0825], ["O", 0.7743, 0.6605, 0.3495], ["Mg", 0.9472, 0.0492, 0.9255], ["O", 0.7081, 0.251, 0.6451], ["O", 0.8021, 0.2635, 0.3086], ["Mg", 0.8555, 0.6316, 0.7873], ["Mg", 0.4446, 0.7503, 0.2386], ["Be", 0.9549, 0.0878, 0.6325], ["Mg", 0.3061, 0.8443, 0.6832], ["O", 0.0222, 0.7864, 0.2721], ["Be", 0.3313, 0.0891, 0.355], ["O", 0.9892, 0.0546, 0.3187], ["Mg", 0.1545, 0.7064, 0.5479], ["Mg", 0.0148, 0.1649, 0.1801], ["O", 0.473, 0.2194, 0.6382], ["Be", 0.3123, 0.8658, 0.4393], ["O", 0.9556, 0.3235, 0.1441], ["Mg", 0.0685, 0.5469, 0.3198], ["Mg", 0.6424, 0.7225, 0.7459], ["O", 0.6095, 0.0377, 0.5752], ["Be", 0.4655, 0.7875, 0.8296], ["O", 0.4589, 0.6188, 0.3534], ["Mg", 0.9635, 0.4772, 0.5822], ["Mg", 0.2356, 0.0482, 0.5498], ["O", 0.4523, 0.2376, 0.0279], ["O", 0.1977, 0.8445, 0.0533], ["Mg", 0.6248, 0.2999, 0.2599], ["O", 0.2395, 0.5979, 0.9325], ["Be", 0.8863, 0.3611, 0.2526], ["O", 0.8065, 0.4623, 0.5021], ["O", 0.2651, 0.4542, 0.7402], ["Be", 0.8773, 0.7671, 0.9646], ["O", 0.3804, 0.9878, 0.4225], ["Mg", 0.7763, 0.0022, 0.5754], ["Mg", 0.3564, 0.5158, 0.2456], ["O", 0.0748, 0.4255, 0.9463], ["Mg", 0.2459, 0.4135, 0.913], ["O", 0.3381, 0.8268, 0.8515], ["Mg", 0.5553, 0.3772, 0.9887], ["O", 0.2745, 0.1748, 0.4352], ["O", 0.8974, 0.8971, 0.0115], ["Mg", 0.2337, 0.0867, 0.126], ["Be", 0.0716, 0.2395, 0.5651], ["Mg", 0.4207, 0.6398, 0.9706], ["Mg", 0.4094, 0.2784, 0.4833], ["Be", 0.5662, 0.5367, 0.8352], ["Be", 0.796, 0.5168, 0.368], ["O", 0.3397, 0.6518, 0.1314], ["Mg", 0.1155, 0.388, 0.1153], ["O", 0.1099, 0.5831, 0.1437], ["Mg", 0.8928, 0.6702, 0.2208], ["Mg", 0.6916, 0.5745, 0.5672], ["Be", 0.3593, 0.179, 0.9536], ["O", 0.082, 0.559, 0.4913], ["Be", 0.1979, 0.3888, 0.6428], ["O", 0.7982, 0.9209, 0.2241], ["O", 0.324, 0.0163, 0.6916], ["Mg", 0.0131, 0.8321, 0.758], ["O", 0.6687, 0.4828, 0.3031], ["O", 0.8906, 0.2201, 0.877], ["O", 0.5228, 0.7888, 0.9589], ["Mg", 0.7746, 0.0979, 0.2489], ["Mg", 0.5537, 0.0502, 0.4072], ["Be", 0.1242, 0.9417, 0.9988], ["Be", 0.7984, 0.9691, 0.0797], ["O", 0.59, 0.2306, 0.4423], ["O", 0.6924, 0.5503, 0.747], ["Mg", 0.7594, 0.1558, 0.7787], ["Be", 0.3687, 0.6858, 0.439], ["O", 0.5451, 0.8671, 0.7415], ["Mg", 0.9906, 0.3502, 0.8154], ["O", 0.6049, 0.8888, 0.3784], ["Mg", 0.188, 0.7487, 0.1997], ["Be", 0.24, 0.5707, 0.0713], ["Mg", 0.6043, 0.1341, 0.0226], ["Mg", 0.3575, 0.2868, 0.169], ["O", 0.0349, 0.2627, 0.4356], ["O", 0.875, 0.025, 0.7231], ["O", 0.2829, 0.241, 0.8605], ["O", 0.5159, 0.4037, 0.8182], ["Mg", 0.555, 0.8533, 0.5444], ["Mg", 0.669, 0.6822, 0.0223], ["Be", 0.8307, 0.7795, 0.5767], ["Mg", 0.1206, 0.5761, 0.7866], ["O", 0.2895, 0.4328, 0.0854], ["O", 0.67, 0.9725, 0.0434], ["O", 0.0713, 0.3404, 0.6542], ["Mg", 0.3777, 0.8915, 0.01], ["Mg", 0.3969, 0.5569, 0.6527], ["Mg", 0.4978, 0.0452, 0.716], ["O", 0.9613, 0.5066, 0.7523], ["Be", 0.6606, 0.6215, 0.2746], ["O", 0.7561, 0.7601, 0.8752], ["Mg", 0.7588, 0.8279, 0.3681], ["O", 0.916, 0.7313, 0.66], ["O", 0.5393, 0.4831, 0.5678], ["Mg", 0.6237, 0.8929, 0.1916], ["Mg", 0.7743, 0.2824, 0.4837], ["O", 0.2957, 0.6023, 0.5206], ["O", 0.6955, 0.7469, 0.5812], ["O", 0.1733, 0.8841, 0.5031], ["O", 0.3635, 0.1164, 0.2285], ["O", 0.1633, 0.736, 0.7177], ["Mg", 0.1848, 0.2983, 0.3636], ["O", 0.8775, 0.1299, 0.5196], ["Mg", 0.1898, 0.7612, 0.8989], ["O", 0.3946, 0.793, 0.5376], ["O", 0.9999, 0.712, 0.8926], ["Mg", 0.3907, 0.3117, 0.7497], ["Be", 0.2217, 0.4993, 0.4683], ["O", 0.8582, 0.1014, 0.0971], ["O", 0.4467, 0.3646, 0.2951], ["O", 0.265, 0.3764, 0.5288], ["Mg", 0.9702, 0.927, 0.178], ["Mg", 0.6401, 0.912, 0.8904], ["Mg", 0.0019, 0.5793, 0.0063], ["O", 0.8518, 0.658, 0.0574], ["O", 0.315, 0.0538, 0.9775], ["O", 0.5709, 0.5475, 0.9758], ["O", 0.6745, 0.2893, 0.075], ["O", 0.4799, 0.6439, 0.7837], ["O", 0.5933, 0.0961, 0.2342], ["O", 0.1772, 0.2415, 0.1902], ["O", 0.2946, 0.7705, 0.339], ["Be", 0.4698, 0.0398, 0.2023], ["O", 0.6142, 0.089, 0.8473], ["Mg", 0.8365, 0.2623, 0.0364], ["Be", 0.5965, 0.1882, 0.5789], ["Be", 0.9653, 0.1481, 0.4154], ["O", 0.4523, 0.9134, 0.1654], ["Mg", 0.5292, 0.4751, 0.4001], ["O", 0.9093, 0.4925, 0.2884]]}, "structure_after_r2scan": {"lattice_angstrom": [[11.125, 0.038, -0.057], [0.038, 11.194, 0.182], [-0.057, 0.182, 11.714]], "sites_fractional": [["O", 0.9005, 0.8597, 0.4885], ["O", 0.1032, 0.9688, 0.8729], ["Mg", 0.0374, 0.9077, 0.3942], ["Mg", 0.1967, 0.0854, 0.7832], ["O", 0.2054, 0.4743, 0.3267], ["Mg", 0.6291, 0.4069, 0.6876], ["O", 0.0883, 0.1167, 0.6332], ["O", 0.6354, 0.69, 0.1822], ["O", 0.0769, 0.0371, 0.0884], ["O", 0.7365, 0.6545, 0.3866], ["Mg", 0.9605, 0.0503, 0.9465], ["O", 0.708, 0.2603, 0.6553], ["O", 0.8131, 0.2503, 0.3358], ["Mg", 0.8455, 0.6249, 0.7972], ["Mg", 0.4517, 0.7379, 0.2249], ["Be", 0.9554, 0.0755, 0.6307], ["Mg", 0.3247, 0.8395, 0.6955], ["O", 0.0492, 0.777, 0.2805], ["Be", 0.3526, 0.0816, 0.3618], ["O", 0.9702, 0.0607, 0.3274], ["Mg", 0.1648, 0.7182, 0.5352], ["Mg", 0.0045, 0.1576, 0.1872], ["O", 0.4652, 0.2217, 0.6547], ["Be", 0.334, 0.8661, 0.4341], ["O", 0.9452, 0.325, 0.1626], ["Mg", 0.0527, 0.5824, 0.3141], ["Mg", 0.6357, 0.7382, 0.7354], ["O", 0.6109, 0.0534, 0.5859], ["Be", 0.4646, 0.7948, 0.8433], ["O", 0.4866, 0.6103, 0.3476], ["Mg", 0.9546, 0.5149, 0.5986], ["Mg", 0.2266, 0.0458, 0.5505], ["O", 0.4461, 0.229, 0.0188], ["O", 0.1936, 0.8479, 0.0637], ["Mg", 0.6331, 0.2984, 0.2354], ["O", 0.2165, 0.5973, 0.9314], ["Be", 0.89, 0.3548, 0.2763], ["O", 0.8015, 0.4671, 0.5153], ["O", 0.2569, 0.4589, 0.7363], ["Be", 0.8724, 0.7709, 0.9485], ["O", 0.4285, 0.9827, 0.4186], ["Mg", 0.7774, 0.9855, 0.5492], ["Mg", 0.356, 0.5048, 0.2396], ["O", 0.0593, 0.3953, 0.964], ["Mg", 0.227, 0.4057, 0.9184], ["O", 0.3311, 0.8173, 0.8698], ["Mg", 0.5442, 0.3767, 0.9793], ["O", 0.2827, 0.1627, 0.4357], ["O", 0.8944, 0.8948, 0.0036], ["Mg", 0.228, 0.0804, 0.1536], ["Be", 0.0575, 0.2444, 0.5684], ["Mg", 0.3995, 0.6421, 0.9576], ["Mg", 0.3942, 0.2688, 0.5104], ["Be", 0.5572, 0.5441, 0.8307], ["Be", 0.7922, 0.5173, 0.3857], ["O", 0.3399, 0.648, 0.1263], ["Mg", 0.1084, 0.389, 0.1311], ["O", 0.105, 0.5805, 0.1344], ["Mg", 0.7899, 0.5691, 0.1801], ["Mg", 0.6834, 0.6019, 0.5502], ["Be", 0.3427, 0.1687, 0.9555], ["O", 0.0791, 0.5705, 0.4911], ["Be", 0.1858, 0.3952, 0.6398], ["O", 0.8132, 0.8961, 0.2074], ["O", 0.3188, 0.0141, 0.6891], ["Mg", 0.9916, 0.8365, 0.7401], ["O", 0.6764, 0.4725, 0.2959], ["O", 0.8922, 0.2056, 0.8754], ["O", 0.5249, 0.7919, 0.968], ["Mg", 0.7858, 0.0658, 0.2684], ["Mg", 0.5807, 0.0896, 0.4083], ["Be", 0.164, 0.974, 0.9982], ["Be", 0.8058, 0.9723, 0.0802], ["O", 0.5763, 0.2581, 0.4614], ["O", 0.6845, 0.5636, 0.748], ["Mg", 0.7647, 0.1425, 0.7707], ["Be", 0.3871, 0.6812, 0.4325], ["O", 0.5303, 0.8779, 0.7538], ["Mg", 0.9894, 0.3434, 0.8176], ["O", 0.6911, 0.9558, 0.3993], ["Mg", 0.2029, 0.7432, 0.2016], ["Be", 0.2305, 0.5669, 0.0691], ["Mg", 0.6131, 0.139, 0.0183], ["Mg", 0.3593, 0.2774, 0.1636], ["O", 0.033, 0.2636, 0.4399], ["O", 0.8823, 0.9903, 0.7077], ["O", 0.2699, 0.2341, 0.858], ["O", 0.5135, 0.4097, 0.8121], ["Mg", 0.5549, 0.8887, 0.5269], ["Mg", 0.6606, 0.6772, 0.0026], ["Be", 0.838, 0.7744, 0.5725], ["Mg", 0.13, 0.5933, 0.7757], ["O", 0.2859, 0.4285, 0.0814], ["O", 0.6737, 0.9756, 0.0393], ["O", 0.0576, 0.345, 0.6548], ["Mg", 0.379, 0.8885, 0.0223], ["Mg", 0.3988, 0.5657, 0.644], ["Mg", 0.4942, 0.0525, 0.7217], ["O", 0.9712, 0.5101, 0.7754], ["Be", 0.6249, 0.6144, 0.3031], ["O", 0.7506, 0.769, 0.8665], ["Mg", 0.7924, 0.8196, 0.3597], ["O", 0.9061, 0.6974, 0.6546], ["O", 0.5394, 0.4952, 0.5638], ["Mg", 0.6425, 0.8671, 0.161], ["Mg", 0.7769, 0.2892, 0.5017], ["O", 0.3013, 0.6012, 0.5062], ["O", 0.6957, 0.781, 0.583], ["O", 0.1941, 0.8946, 0.4781], ["O", 0.3713, 0.1057, 0.2351], ["O", 0.1616, 0.753, 0.7018], ["Mg", 0.1835, 0.2977, 0.3683], ["O", 0.8768, 0.1321, 0.5311], ["Mg", 0.1654, 0.7839, 0.9062], ["O", 0.4119, 0.7862, 0.5355], ["O", 0.9931, 0.7245, 0.8839], ["Mg", 0.3838, 0.3176, 0.7588], ["Be", 0.2114, 0.5047, 0.4613], ["O", 0.8526, 0.1049, 0.1021], ["O", 0.4564, 0.363, 0.2716], ["O", 0.2526, 0.3743, 0.5284], ["Mg", 0.9911, 0.8769, 0.147], ["Mg", 0.6438, 0.9191, 0.8897], ["Mg", 0.0066, 0.5708, 0.9889], ["O", 0.8389, 0.6304, 0.0306], ["O", 0.2951, 0.0472, 1.0], ["O", 0.555, 0.5486, 0.9684], ["O", 0.6773, 0.3023, 0.0642], ["O", 0.469, 0.654, 0.7816], ["O", 0.6031, 0.1126, 0.2349], ["O", 0.1757, 0.238, 0.2037], ["O", 0.321, 0.7709, 0.3341], ["Be", 0.4873, 0.0347, 0.2134], ["O", 0.6165, 0.0929, 0.8478], ["Mg", 0.8458, 0.2689, 0.0331], ["Be", 0.5935, 0.1987, 0.596], ["Be", 0.9394, 0.1656, 0.4105], ["O", 0.4732, 0.906, 0.1722], ["Mg", 0.5401, 0.4374, 0.4047], ["O", 0.9001, 0.4947, 0.2999]]}, "run_times": ["r²SCAN and HSE06 on the channel's crystal in our DFT code (8 atoms): 8 s on 16 vCPUs (Intel Xeon).", "melt, quench and vibrations of the glass with PET-MAD, 6 runs (140 atoms): 1,816 to 5,240 s each on 4 vCPUs (AMD EPYC, Intel Xeon).", "r²SCAN relaxation of the glass in our DFT code, 6 runs (140 atoms): 173 to 536 s each on 16 vCPUs (AMD EPYC, Intel Xeon).", "levels of the glass in our DFT code, once with HSE06 and twice with dielectric-dependent PBE0, 6 runs (140 atoms): 288 to 560 s each on 16 vCPUs (AMD EPYC, Intel Xeon).", "melt and quench of the insulator on the channel with PET-MAD, 10 runs (308 atoms): 666 to 1,912 s each on 16 vCPUs (AMD EPYC, Intel Xeon).", "r²SCAN relaxation of the stack in our DFT code, 10 runs (404 atoms): 232 to 418 s each on 16 vCPUs (Intel Xeon)."]}